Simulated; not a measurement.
{"formula": "MnHfBr6", "space_group": "P-31c", "property": "magnetic ordering temperature, exchange couplings and magnons", "method": {"name": "r²SCAN+U+rVV10 (U = 1.7 eV on Mn) fit to collinear orders' energies, with a classical Monte Carlo", "program": "The DFT code and UppASD 6.0.2", "known_error": "On oxides and fluorides with a U it was mostly too low, and came within a quarter of the measured ordering temperature for 7 of 9 in our first test but only 1 of 11 in a second, where it gave 0.1 to 2 times the measured one, and it was far too high for a ferromagnetic iodide."}, "notes": ["These values belong to the calculated collinear order, which may well not be the real one, and another order would have others.", "The couplings are from the energies of collinear orders, with the relaxed crystal held. 10 runs were made, in cells of up to 32 atoms. The k-meshes have 12 to 32 points.", "The model leaves out anisotropy, which can hold a collinear order against a small gain.", "The Curie–Weiss temperature is much rougher than an ordering temperature, and can have the wrong sign where couplings compete.", "A coupling's neighbours are the number of such pairs that an atom of its first site has, on average.", "With the same couplings, quantum spins S would have mean-field and Curie–Weiss temperatures (S + 1)/S times as large as these classical ones.", "With a U the couplings and magnons may still be too strong. Classical spins order too low, which can hide that in the temperature.", "The values leave out spin–orbit coupling.", "The remaining notes are on the crystal's structure and ground state.", "In our tests on five chlorides and bromides, the gap in r²SCAN with a U was up to 1.5 eV too narrow.", "r²SCAN+U+rVV10 can choose the wrong magnetic order, or give one to a crystal that really has none."], "caution": "Some of these results are doubtful; see the notes after them.", "structure": {"cell": {"a": 6.648, "c": 12.437}, "sites": [["Mn", "2a", 0, 0, 0.25], ["Hf", "2c", "1/3", "2/3", 0.25], ["Br", "12i", 0.0189, 0.3418, 0.1277]], "relaxed_in": "r²SCAN+U+rVV10 (U = 1.7 eV on Mn)", "starting_structure": "a calculated one, made by putting other elements into a structure from the Materials Project or the Crystallography Open Database and relaxing it with the learned potential PET-OMat"}, "values": {"neel_temperature_K": null, "mean_field_temperature_K": null, "curie_weiss_temperature_K": -3.0, "model_keeps_the_order": false, "magnon_bandwidth_meV": null, "mean_spins_with_what_they_induce_μB": {"Mn": 5.0}, "chief_couplings": [{"pair": "Mn–Mn", "distance_Å": 6.22, "neighbours": 2, "spins": "opposed", "J_meV": -0.04}, {"pair": "Mn–Mn", "distance_Å": 6.65, "neighbours": 6, "spins": "parallel", "J_meV": -0.03}, {"pair": "Mn–Mn", "distance_Å": 9.1, "neighbours": 6, "spins": "opposed", "J_meV": -0.08}]}, "ground_state": {"method": "r²SCAN+U+rVV10", "program": "dft", "energy_above_hull_meV_per_atom": 0, "magnetic_order": "antiferromagnetic"}, "notes_on_the_results": {"notes": ["They are fitted to E = −Σ J e·e over pairs of unit vectors, so a positive J favours parallel spins. There are 3 couplings, out to 9.1 Å, which take in those of longer bonds. The fit has no separate term for one bond within that reach, at 9.10 Å, so its coupling is either missing or taken in by others. The fit misses the energies by 0.00 meV per spin, where those energies span 0.58 meV per spin.", "All of one atom's couplings add up to: Mn +0.39 meV. In such a sum each counts as positive where it favours this order. In the model, parallel spins lie 0.58 meV per spin above this order, with the structure held.", "Cooled in UppASD, the model ends in a spiral or canted state, 0.08 meV per spin below this order. That gain is 29.9% of the cooled state's energy. In that state the Mn–Mn pairs at 6.22 Å that are opposed in this order have a mean cosine of +0.31, and the Mn–Mn pairs at 6.65 Å that are parallel in this order have a mean cosine of −0.50.", "In a classical Monte Carlo (UppASD) the cooled state orders at 1.6 K, against 2.1 K in mean field. Since that state isn't the collinear order that was calculated, neither of its temperatures is given as a value. The order's stiffness depends on distant couplings, which stand in for all longer ones, so the Monte Carlo's figure is rough."]}, "run_times": {"this_property": ["r²SCAN+U+rVV10 single point, 2 runs (16 atoms, 32 k-points, spin-polarised): 33 to 36 s each on 4 vCPUs (Intel Xeon).", "r²SCAN+U+rVV10 single point, 8 runs (32 atoms, spin-polarised): from 13 s (16 k-points) to 29 s (12 k-points) on 16 vCPUs (Intel Xeon), summing to 2.9 min.", "UppASD, classical Heisenberg Monte Carlo temperature scan with the model's ground state (2 spins and 14 couplings per cell, supercells of some thousands of spins): 22 s on 16 vCPUs (Intel Xeon).", "Together these used 57 vCPU-minutes."]}}